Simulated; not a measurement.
{"what": "The passage of one Y atom through monolayer 1T-PtSe₂ with no defect.", "series": ["Metals through monolayer 1T-PtSe₂ with no defect (the metal changes)", "Y through openings in monolayer 1T-PtSe₂ (the opening changes)", "Y through sheets with no defect (the sheet changes)"], "method": "Plane-wave PAW DFT in our DFT code, with a smooth cutoff about 570 eV, Gaussian smearing of 0.01 eV, a dipole correction and a search for lower electronic states at each minimum and top. Structures, and every value that names no other method, are from r²SCAN+rVV10 on Γ alone, at its own lattice constant. The values of HSE06+rVV10, rev-vdW-DF2, RPBE are single points at those structures, and not their own minima or saddles. HSE06's rVV10 has our DFT code's own fitted damping. RPBE has no dispersion. Each value under energies includes the change that r²SCAN+rVV10 gave on a Γ-centred 3×3 k-mesh. The periodic cell is neutral, with one guest, and the sheet free-standing, with no substrate, metal film or field. Energies are static, with no zero-point or thermal terms, and with collinear spin and no spin–orbit coupling.", "search": "The learned potential PET-MAD-S 1.6 proposed the structures: it dropped the atom on up to ten spots of each face (or of one, where they're alike) and put it at 16 random places in the sheet, all within 2.4 Å of the cell's middle, and relaxed 9 ways through, of which 3 had their minima relaxed in DFT. The minima and tops given here were then relaxed in r²SCAN+rVV10, with every atom free and the cell fixed, the tops by a climbing elastic band. The atom was also dropped on any of the usual sites that those lacked in r²SCAN+rVV10 itself. The path is the lowest over all those hops, which may be joined through copies by symmetry. Hops that looked far lower than the highest weren't climbed. No search was made for a path on which one of the sheet's atoms goes on in the guest's place, so a lower route may exist.", "lab_check": "The barriers are unchecked, as we found no measured one for a metal's passage through a known opening. Against related measurements, mostly on supported sheets or bulk crystals, r²SCAN+rVV10 missed two of our marks. Taking a top under the free atom's energy plus 0.3 eV as passable, it gave 4 of 5 reported outcomes (3 of them inferred with DFT's help), but not the only one that was blocked, Au at bilayer silica. For K on graphene it gave a binding 46% (0.46 eV) stronger, and a height just over 7% lower, than those on graphite, against marks of 25% and 7%. It met our marks on 6 bond lengths in graphene's holes (1.2% off on average; 4 are EXAFS fits of N-doped carbon powders) and on adatoms' sites and magnetism (5 of 6 right, but not Co's site).", "known_errors": "The search can miss a lower path or minimum. A second one, with other random starts and twice the effort, moved 5 of 58 random cases' barriers by over 0.1 eV: one down by 0.4 eV (53%), and four up by 8 to 14%. Another learned potential led DFT to a barrier over 0.1 eV lower in 2 of 27 (by 4 to 5%), and to such a deeper minimum in 1 of 28 (by 7% of its binding). Cells about twice as large moved 10 barriers by 0.05 eV on average (1.5% of their mean, but 45% of the smallest), and their binding energies by up to 7%, though the cases that depend most on the k-mesh weren't among them. In 4 cases VASP, on the same structures, differed by up to 0.02 eV in the barrier (at most 8%) and up to 0.13 eV in the binding energy (29% of that one).", "definitions": "A minimum counts if the guest has pulled none of the sheet's atoms from its place, or else only where no other was found. A landing is the lowest such one that an atom dropped from that side relaxed into, which can lie within the sheet, or at which the proposed paths stopped at over 1.8 Å from the middle on that side, if the way from there has the same top. A barrier is the path's top over that landing, so it leaves out the energy to get away again afterwards. The binding energy is the free atom's and the empty sheet's, less that of the deepest minimum that counts, which needn't lie on the path. A height is over the sheet's middle plane, as that lies about the atom. The solid metal is hcp Y.", "doubts": ["Some of these results are doubtful; see the notes after them."], "empty_sheet": {"cell": "Pt16Se32", "unstrained_lattice_constant_A": 3.684, "faces_are_alike": true, "widest_straight_channel_radius_to_the_nuclei_A": 1.22, "cell_moment_muB": {"r²SCAN+rVV10": 0.0, "HSE06+rVV10": 0.0, "rev-vdW-DF2": 0.0, "RPBE": 0.0}, "highest_filled_and_lowest_empty_level_from_the_upper_vacuum_eV": {"r²SCAN+rVV10": [-5.87, -4.3], "HSE06+rVV10": [-6.06, -4.14]}}, "free_atom_moment_muB": {"r²SCAN+rVV10": 1.0, "HSE06+rVV10": 1.0, "rev-vdW-DF2": 1.0, "RPBE": 1.0}, "outcome": "A trap lies on the path, out of which the atom has to climb about 2.1 eV in r²SCAN+rVV10, more than the barrier from above. In its deepest minimum the guest has taken the site of one Pt, which it has pushed 1.8 Å away. That minimum still counts, as that atom keeps at least half of its bonds.", "energies": {"barrier_from_above_eV": {"r²SCAN+rVV10": 0.85, "HSE06+rVV10": 1.06, "rev-vdW-DF2": 0.54, "RPBE": 0.37}, "binding_energy_eV": {"r²SCAN+rVV10": 6.07, "HSE06+rVV10": 6.05, "rev-vdW-DF2": 5.83, "RPBE": 5.26}, "top_over_the_free_atom_eV": {"r²SCAN+rVV10": -3.72, "HSE06+rVV10": -3.69, "rev-vdW-DF2": -3.73, "RPBE": -3.17}, "top_over_the_deepest_minimum_eV": {"r²SCAN+rVV10": 2.35, "HSE06+rVV10": 2.36, "rev-vdW-DF2": 2.1, "RPBE": 2.09}, "deepest_minimum_over_the_solid_metal_eV": {"r²SCAN+rVV10": -1.74}, "top_over_the_solid_metal_eV": {"r²SCAN+rVV10": 0.61}}, "agreement": {"barrier_from_above": "The 4 functionals span 0.69 eV (81% of r²SCAN+rVV10's value), and agree on the sign.", "binding_energy": "The 4 functionals span 0.81 eV (13% of r²SCAN+rVV10's value), and agree on the sign.", "top_over_the_free_atom": "The 4 functionals span 0.56 eV (15% of r²SCAN+rVV10's value), and agree on the sign."}, "landing_from_above": {"height_A": 1.74, "nearest_neighbours_A": {"Se": [2.64, 2.66, 2.71, 2.99], "Pt": [2.8, 2.92, 3.05]}, "guest_hirshfeld_moment_muB": 0.02, "guest_bader_charge_e": 1.83, "sheet_bonds_opened": ["Pt–Se from 2.51 to 3.70 Å", "Pt–Se from 2.51 to 3.35 Å"], "largest_move_of_a_sheet_atom_A": 1.1, "cell_moment_muB": {"r²SCAN+rVV10": 1.0, "HSE06+rVV10": 1.0, "rev-vdW-DF2": 1.0, "RPBE": 1.0}, "highest_filled_and_lowest_empty_level_from_the_upper_vacuum_eV": {"r²SCAN+rVV10": [-4.73, -4.36], "HSE06+rVV10": [-5.04, -4.21]}}, "deepest_minimum": {"height_A": 0.69, "nearest_neighbours_A": {"Pt": [2.6], "Se": [2.72, 2.72, 2.75, 3.03]}, "guest_hirshfeld_moment_muB": 0.01, "guest_bader_charge_e": 1.91, "sheet_bonds_opened": ["Pt–Se from 2.51 to 4.46 Å", "Pt–Se from 2.51 to 4.47 Å", "Pt–Se from 2.51 to 4.09 Å"], "largest_move_of_a_sheet_atom_A": 1.82, "cell_moment_muB": {"r²SCAN+rVV10": 1.0, "HSE06+rVV10": 1.0, "rev-vdW-DF2": 1.0, "RPBE": 1.0}, "highest_filled_and_lowest_empty_level_from_the_upper_vacuum_eV": {"r²SCAN+rVV10": [-5.25, -4.8], "HSE06+rVV10": [-5.52, -4.64]}}, "top_of_the_path": {"height_A": 0.0, "nearest_neighbours_A": {"Pt": [2.68, 2.68, 3.2, 3.2], "Se": [2.77, 2.77, 3.14, 3.15, 3.22, 3.22]}, "guest_hirshfeld_moment_muB": 0.01, "guest_bader_charge_e": 1.88, "sheet_bonds_opened": ["Pt–Se from 2.51 to 4.78 Å", "Pt–Se from 2.51 to 3.49 Å", "Pt–Se from 2.51 to 4.79 Å", "Pt–Se from 2.51 to 3.49 Å"], "largest_move_of_a_sheet_atom_A": 1.41, "cell_moment_muB": {"r²SCAN+rVV10": 1.0, "HSE06+rVV10": 1.0, "rev-vdW-DF2": 1.0, "RPBE": 1.0}, "about_the_moments": "On the finer k-mesh r²SCAN+rVV10 gives the cell 0.12 μB, so these moments, and the splitting of any levels, come partly from the coarser one.", "highest_filled_and_lowest_empty_level_from_the_upper_vacuum_eV": {"r²SCAN+rVV10": [-5.39, -5.19], "HSE06+rVV10": [-5.65, -5.21]}, "energy_of_bending_the_sheet_alone_eV": 6.43}, "path": {"about": "From above to below, in r²SCAN+rVV10, without the finer mesh. Energies count from the landing from above, and the images' include the smearing's entropy.", "steps": [{"minimum_eV": 0.0, "height_A": 1.74, "nearest_neighbours_A": {"Se": [2.64, 2.66, 2.71, 2.99], "Pt": [2.8, 2.92, 3.05]}}, {"hop": "climbed", "top_eV": 0.24, "images_height_A": [1.74, 1.66, 1.51, 1.38, 0.69, 0.69], "images_eV": [0.0, 0.24, -0.15, -0.85, -1.43, -1.43], "images_cell_moment_muB": [1.0, 1.0, 1.0, 1.0, 1.0, 1.0]}, {"minimum_eV": -1.43, "height_A": 0.69, "nearest_neighbours_A": {"Pt": [2.6], "Se": [2.72, 2.72, 2.75, 3.03]}}, {"hop": "climbed", "top_eV": 0.68, "images_height_A": [0.69, 0.72, 0.72, 0.67, 0.0, -0.58, -1.03, -0.71, -0.69], "images_eV": [-1.43, -1.3, -0.37, 0.16, 0.68, 0.3, -0.24, -1.21, -1.43], "images_cell_moment_muB": [1.0, 1.0, 1.0, 1.0, 1.0, 1.0, 1.0, 1.0, 1.0]}, {"minimum_eV": -1.43, "height_A": -0.69, "nearest_neighbours_A": {"Pt": [2.6], "Se": [2.71, 2.73, 2.75, 3.03]}}, {"hop": "climbed", "top_eV": 0.24, "images_height_A": [-0.69, -0.72, -1.39, -1.51, -1.66, -1.74], "images_eV": [-1.43, -1.42, -0.91, -0.15, 0.24, 0.0], "images_cell_moment_muB": [1.0, 1.0, 1.0, 1.0, 1.0, 1.0]}, {"minimum_eV": 0.0, "height_A": -1.74, "nearest_neighbours_A": {"Se": [2.64, 2.66, 2.71, 2.99], "Pt": [2.8, 2.92, 3.05]}}], "higher_paths_tops_eV": [0.85]}, "structures": {"about": "Cartesian positions in Å, from r²SCAN+rVV10, of the guest and of 24 of the sheet's atoms about its way.", "cell": [[14.737, 0.0, 0.0], [-7.368, 12.763, 0.0], [0.0, 0.0, 17.0]], "empty": ["Pt -0.92 1.60 0.00", "Se 0.92 0.53 1.33", "Se -0.92 -0.53 -1.33", "Pt -2.76 4.79 0.00", "Se -0.92 3.72 1.33", "Se -2.76 2.66 -1.33", "Pt 0.92 -1.60 0.00", "Se 2.76 -2.66 1.33", "Se 0.92 -3.72 -1.33", "Pt 2.76 1.60 0.00", "Se 2.76 -0.53 -1.32", "Pt 0.92 4.79 0.00", "Se 2.76 3.72 1.33", "Se 0.92 2.66 -1.33", "Se -6.45 0.53 1.33", "Se -4.61 -2.66 1.32", "Pt -4.61 1.60 0.00", "Se -2.76 0.53 1.33", "Se -4.61 -0.53 -1.33", "Se -4.61 3.72 1.33", "Pt -0.92 -4.79 0.00", "Pt -2.76 -1.60 0.00", "Se -0.92 -2.66 1.33", "Se -2.76 -3.72 -1.33"], "landing_from_above": ["Y -1.00 -0.34 2.03", "Pt -0.76 1.66 0.08", "Se 1.31 0.71 1.29", "Se -1.02 -0.57 -0.95", "Pt -2.74 4.76 0.03", "Se -0.80 3.77 1.30", "Se -2.69 2.52 -1.09", "Pt 1.03 -1.54 0.09", "Se 2.86 -2.62 1.31", "Se 0.88 -3.63 -1.17", "Pt 2.93 1.69 -0.26", "Se 2.88 -0.47 -1.53", "Pt 0.97 4.80 -0.12", "Se 2.86 3.76 1.12", "Se 1.18 2.82 -1.65", "Se -6.63 0.52 1.30", "Se -4.87 -2.80 1.45", "Pt -4.67 1.57 0.14", "Se -3.60 0.22 1.96", "Se -4.58 -0.57 -1.18", "Se -4.62 3.74 1.37", "Pt -0.93 -4.78 0.10", "Pt -2.97 -1.69 0.34", "Se -1.39 -3.02 1.87", "Se -2.76 -3.64 -1.20"], "deepest_minimum": ["Y -2.86 -1.54 0.77", "Pt -0.90 1.66 0.08", "Se 0.94 0.55 1.36", "Se -0.66 -0.27 -1.55", "Pt -2.78 4.81 0.06", "Se -0.92 3.78 1.40", "Se -2.76 2.67 -1.25", "Pt 0.92 -1.57 0.02", "Se 2.76 -2.63 1.32", "Se 0.88 -3.70 -1.31", "Pt 2.77 1.60 0.01", "Se 2.74 -0.52 -1.33", "Pt 0.91 4.79 0.04", "Se 2.77 3.72 1.34", "Se 0.91 2.67 -1.30", "Se -6.45 0.53 1.38", "Se -5.00 -2.92 1.72", "Pt -4.58 1.60 0.08", "Se -2.73 1.01 1.73", "Se -4.70 -0.48 -1.40", "Se -4.64 3.76 1.37", "Pt -0.95 -4.79 0.01", "Pt -2.55 -1.72 -1.81", "Se -0.59 -2.85 1.61", "Se -2.86 -4.08 -1.55"], "top_of_the_path": ["Y -1.84 0.00 0.00", "Pt -0.59 1.96 1.33", "Se 1.04 0.17 1.42", "Se -0.84 -1.15 -2.30", "Pt -2.77 4.87 0.13", "Se -1.01 4.28 1.75", "Se -2.88 2.72 -1.20", "Pt 0.87 -1.68 -0.31", "Se 2.67 -2.60 1.16", "Se 0.91 -3.86 -1.52", "Pt 2.76 1.53 0.13", "Se 2.76 -0.46 -1.43", "Pt 0.89 4.87 0.23", "Se 2.78 3.71 1.49", "Se 0.67 2.58 -0.71", "Se -6.45 0.46 1.43", "Se -4.36 -2.58 0.71", "Pt -4.55 1.68 0.31", "Se -2.85 1.15 2.30", "Se -4.72 -0.17 -1.42", "Se -4.60 3.86 1.52", "Pt -0.92 -4.87 -0.13", "Pt -3.10 -1.96 -1.33", "Se -0.81 -2.72 1.20", "Se -2.67 -4.28 -1.75"]}, "notes_on_the_results": {"doubts": ["The finer k-mesh moved r²SCAN+rVV10's barrier from 0.68 to 0.85 eV, so it probably depends on the cell's size too."]}, "run_times": ["relaxation with r²SCAN+rVV10 in our DFT code (3 atoms): 9 s on 8 vCPUs (AMD EPYC).", "starting structures, relaxed by the learned potential PET-MAD-S 1.6 (48 atoms): 30 s on 4 vCPUs (AMD EPYC).", "r²SCAN+rVV10 relaxations in our DFT code, with searches for lower electronic states, 15 runs (48 to 49 atoms): 60 to 545 s each on 16 vCPUs (AMD EPYC, Intel Xeon).", "a search for resting places and paths, by the learned potential PET-MAD-S 1.6 (49 atoms): 445 s on 8 vCPUs (AMD EPYC).", "r²SCAN+rVV10 climbing elastic band in our DFT code, with a search for lower electronic states at its top, 15 runs (49 atoms): 567 to 1,751 s each on 16 vCPUs (AMD EPYC).", "single points in our DFT code, with searches for lower electronic states, by r²SCAN+rVV10, rev-vdW-DF2, RPBE, 5 runs (1 to 49 atoms): 62 to 592 s each on 16 vCPUs (AMD EPYC).", "HSE06+rVV10 single point in our DFT code, started from r²SCAN+rVV10's, with searches for lower electronic states, 4 runs (1 to 49 atoms): 20 to 29 s each on one H200.", "single points in our DFT code, with searches for lower electronic states, by r²SCAN+rVV10 (48 atoms): 304 s on 16 vCPUs (AMD EPYC).", "HSE06+rVV10 single point in our DFT code, started from r²SCAN+rVV10's, with searches for lower electronic states (48 atoms): 31 s on one H100.", "r²SCAN+rVV10 relaxation of the solid metal in our DFT code (2 atoms): 32 s on 8 vCPUs (AMD EPYC)."]}